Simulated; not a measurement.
{"series": "decomposition of an adsorbed fragment, as the crystal changes (reaction: GeH₃* → GeH₂* + H*; face: (001)-2×1; cover of the other sites: none; site: the two atoms of one dimer; other atom's group: H; strain: strained by +1.5% in its plane)", "what_changes": "the crystal", "about": "These values are gathered from the members' own records, and the series may have further members that aren't given here. A pair of members is compared in the methods that have both. The methods disagree on it if two put it in opposite orders, each by more than any stated margin, and it's otherwise too close to tell if one is within that margin. Signs are counted likewise. A percentage is null where the mean size is within the margin. Agreement between methods doesn't show that they're right.", "quantities": [{"quantity": "the reaction energy, in eV", "methods_and_checks": ["Plane-wave PAW DFT on slabs in the DFT code, with no zero-point terms. A learned potential proposed the structures, r²SCAN+rVV10 converged them, and any other method is a single point on those. This sort of step missed our check against measurements. Against a barrier that we estimated from the measured lifetime of SiH₃ on Si(001) and an assumed prefactor, with zero-point terms added and the lowest of our mechanisms, r²SCAN+rVV10 was 0.34 eV too low (36% of its size). On the same structures the error was 0.34 eV (37%) in HSE06-D3(BJ), 0.53 eV (56%) in rev-vdW-DF2, 0.40 eV (43%) in RPBE. RPBE has no dispersion term, so can put a state that dispersion binds, as it does a large adsorbed molecule, far too high. The methods' agreement is therefore also counted without it."], "members": [{"member": "Ge, at the two atoms of one dimer (Ge–GeH₃ and Ge–H)", "note": "Its own record lists a doubt.", "r²SCAN+rVV10": -0.37, "HSE06-D3(BJ)": -0.3, "rev-vdW-DF2": -0.21, "RPBE": -0.12}, {"member": "Si, at the two atoms of one dimer (Si–GeH₃ and Si–H)", "r²SCAN+rVV10": -1.01, "HSE06-D3(BJ)": -0.93, "rev-vdW-DF2": -0.91, "RPBE": -0.84}], "agreement": {"margin": 0.03, "all methods but RPBE": {"on_each_member's_sign": {"agree": 2, "disagree": 0}, "on_each_pair's_order": {"agree": 1, "disagree": 0}}, "all methods": {"on_each_member's_sign": {"agree": 2, "disagree": 0}, "on_each_pair's_order": {"agree": 1, "disagree": 0}}, "HSE06-D3(BJ) against r²SCAN+rVV10": {"on_each_member's_sign": {"agree": 2, "disagree": 0}, "on_each_pair's_order": {"agree": 1, "disagree": 0}, "mean_difference": 0.075, "mean_absolute_difference_as_percent_of_the_mean_size": 10.9, "mean_absolute_difference_in_changes_between_members_as_percent_of_their_mean_size": 1.6}, "rev-vdW-DF2 against r²SCAN+rVV10": {"on_each_member's_sign": {"agree": 2, "disagree": 0}, "on_each_pair's_order": {"agree": 1, "disagree": 0}, "mean_difference": 0.13, "mean_absolute_difference_as_percent_of_the_mean_size": 18.8, "mean_absolute_difference_in_changes_between_members_as_percent_of_their_mean_size": 9.4}, "RPBE against r²SCAN+rVV10": {"on_each_member's_sign": {"agree": 2, "disagree": 0}, "on_each_pair's_order": {"agree": 1, "disagree": 0}, "mean_difference": 0.21, "mean_absolute_difference_as_percent_of_the_mean_size": 30.4, "mean_absolute_difference_in_changes_between_members_as_percent_of_their_mean_size": 12.5}}}]}